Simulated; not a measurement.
{"material": "HfGa3", "structure_type": "space group I4/mmm", "space_group": "I4/mmm (139)", "method": "Plane-wave PAW DFT, on a perfect, fully ordered crystal. r²SCAN, PBEsol and RPBE each relaxed it at 0 K within its space group, and searched its primitive cell for a lower electronic or magnetic state. Each keeps its own lattice. The main method is r²SCAN, whose lattice and moments any further method takes, with no such search. Spin–orbit coupling is left out unless it's named. The linearised Boltzmann equation was solved with harmonic phonons and their couplings from density-functional perturbation theory. It leaves out thermal expansion, anharmonicity, defects, and scattering by other electrons or by spins. A mean resistivity is that of the mean conductivity. A mean free path is the Fermi surface's ρλ over the resistivity, unless it's weighted by the current.", "lab_check": "This method missed its lab check. At room temperature the main method differed from the measured phonon-limited resistivities of 10 compounds by a factor of 1.6 on average (7 too low). Studies of one compound can differ by 70%. It differed from 16 less certain values, most of which include defects' resistance, by a factor of 1.9 on average (15 too low).", "conventional_cell_by_method": {"r²SCAN": {"a_A": 3.858, "c_A": 9.023}, "PBEsol": {"a_A": 3.844, "c_A": 8.9549}, "RPBE": {"a_A": 3.9375, "c_A": 9.1746}}, "primitive_cell_in_r²SCAN": {"vectors_A": [[-1.929, 1.929, 4.5115], [1.929, -1.929, 4.5115], [1.929, 1.929, -4.5115]], "fractional_sites": [["Hf", 0.0, 0.0, 0.0], ["Ga", 0.5, 0.5, 0.0], ["Ga", 0.75, 0.25, 0.5], ["Ga", 0.25, 0.75, 0.5]]}, "by_method": {"r²SCAN": {"resistivity_uohm_cm": {"295 K": {"along a": 11.1, "along c": 12.3, "mean": 11.4}, "373 K": {"along a": 14.2, "along c": 15.8, "mean": 14.7}, "673 K": {"along a": 26.1, "along c": 28.9, "mean": 27.0}}, "at_295_K": {"mean_free_path_nm": {"along a": 13.1, "along c": 13.2}, "current_weighted_mean_free_path_nm": {"along a": 13.8, "along c": 13.8}}, "on_the_0_K_Fermi_surface": {"electron_phonon_coupling": 0.298, "transport_coupling": {"along a": 0.319, "along c": 0.29}, "log_mean_phonon_meV": 14.3, "squared_plasma_energy_eV2": {"along a": 32.8, "along c": 26.8}}}, "PBEsol": {"resistivity_uohm_cm": {"295 K": {"along a": 10.8, "along c": 11.9, "mean": 11.2}, "373 K": {"along a": 13.9, "along c": 15.3, "mean": 14.4}, "673 K": {"along a": 25.6, "along c": 28.2, "mean": 26.4}}, "at_295_K": {"mean_free_path_nm": {"along a": 13.2, "along c": 13.5}, "current_weighted_mean_free_path_nm": {"along a": 14.0, "along c": 14.0}}, "on_the_0_K_Fermi_surface": {"electron_phonon_coupling": 0.274, "transport_coupling": {"along a": 0.294, "along c": 0.266}, "log_mean_phonon_meV": 14.6, "squared_plasma_energy_eV2": {"along a": 30.8, "along c": 25.3}}}, "RPBE": {"resistivity_uohm_cm": {"295 K": {"along a": 12.3, "along c": 13.9, "mean": 12.8}, "373 K": {"along a": 15.8, "along c": 17.8, "mean": 16.4}, "673 K": {"along a": 29.0, "along c": 32.7, "mean": 30.1}}, "at_295_K": {"mean_free_path_nm": {"along a": 11.9, "along c": 12.0}, "current_weighted_mean_free_path_nm": {"along a": 12.6, "along c": 12.5}}, "on_the_0_K_Fermi_surface": {"electron_phonon_coupling": 0.299, "transport_coupling": {"along a": 0.318, "along c": 0.29}, "log_mean_phonon_meV": 13.5, "squared_plasma_energy_eV2": {"along a": 29.4, "along c": 23.9}}}, "r²SCAN with spin–orbit coupling": {"resistivity_uohm_cm": {"295 K": {"along a": 11.2, "along c": 12.5, "mean": 11.6}, "373 K": {"along a": 14.4, "along c": 16.0, "mean": 14.9}, "673 K": {"along a": 26.4, "along c": 29.4, "mean": 27.3}}, "at_295_K": {"mean_free_path_nm": {"along a": 13.0, "along c": 13.0}, "current_weighted_mean_free_path_nm": {"along a": 13.7, "along c": 13.6}}, "on_the_0_K_Fermi_surface": {"electron_phonon_coupling": 0.298, "transport_coupling": {"along a": 0.32, "along c": 0.292}, "log_mean_phonon_meV": 14.3, "squared_plasma_energy_eV2": {"along a": 32.4, "along c": 26.5}}}}, "mean_resistivity_at_295_K": {"range_across_methods_as_percent_of_their_mean": 14.0, "over_copper's_in_the_same_functional": {"r²SCAN": 6.9, "PBEsol": 6.9, "RPBE": 6.87, "r²SCAN with spin–orbit coupling": 7.0}}, "convergence_in_r²SCAN_at_295_K": {"meshes": {"electrons": [20, 20, 20], "phonons": [4, 4, 4], "scattering": [16, 16, 16]}, "compared_with": "only a scattering mesh of half the divisions", "largest_change_of_the_resistivity_along_an_axis_percent": 0.6}, "run_times": ["r²SCAN relaxation of the crystal, with a search for lower electronic states, in the DFT code (4 atoms): 248 s on 32 vCPUs (AMD EPYC 9755).", "PBEsol relaxation of the crystal, with a search for lower electronic states, in the DFT code (4 atoms): 181 s on 32 vCPUs (Intel Xeon).", "RPBE relaxation of the crystal, with a search for lower electronic states, in the DFT code (4 atoms): 271 s on 32 vCPUs (AMD EPYC 9755).", "r²SCAN phonons and phonon-limited resistivity, in the DFT code (4 atoms): 106 s on one H100.", "PBEsol phonons and phonon-limited resistivity, in the DFT code, 2 runs (4 atoms): 69 to 106 s each on one H100.", "RPBE phonons and phonon-limited resistivity, in the DFT code (4 atoms): 985 s on 32 vCPUs (AMD EPYC 9755).", "r²SCAN with spin–orbit coupling phonons and phonon-limited resistivity, in the DFT code, 2 runs (4 atoms): 377 to 379 s each on one H100.", "r²SCAN phonons and phonon-limited resistivity, in the DFT code (4 atoms): 1,415 s on 32 vCPUs (Intel Xeon).", "RPBE phonons and phonon-limited resistivity, in the DFT code (4 atoms): 83 s on one H100."]}